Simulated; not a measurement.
{"formula": "CdIn4P4Se", "space_group": "R3m", "property": "point defect", "of": {"defect": "Se on P's site", "site": ["P", "3a", 0, 0, 0.0484]}, "method": {"name": "r²SCAN+rVV10 supercell at one k-point, searched from several starting structures in PBEsol, corrected for its size, and set against HSE06's band edges", "program": "VASP 6.6.1, with our DFT code for the band edges and the permittivity, and pydefect 0.10.1 for the correction"}, "notes": ["Charges from +1 to −1 were calculated, in a supercell of 70 atoms whose images lie 11.1 Å apart. There, at one mean-value k-point, away from Γ, VASP relaxed twelve defect structures with PBEsol, and then, with r²SCAN+rVV10, the best at each charge that the defect held. A relaxation stops, often at its first step in the second functional, once it is predicted to gain under 4 meV more in the first or 8 meV in the second, and that gain is counted. One that runs out of steps may have up to 50 meV left. The size correction (after Kumagai and Oba) uses a static permittivity of 12.1 to 12.2 by axis. Of three sites it is on the one that is lowest at a charge of +1, by 0.32 and 0.49 eV in PBEsol. Its other charges were started only there, and on another site its levels may differ. Of the four sites that P has, only three were calculated.", "Only the nearest neighbours are listed, so longer bonds may be left out."], "caution": "Some of these results are doubtful; see the notes after them.", "values": {"host_band_gap_eV": 1.25, "stable_charges": [1, 0], "further_charges_may_be_stable": true, "transition_levels": [{"charges": "+1/0", "above_valence_band_eV": 1.24, "below_conduction_band_eV": 0.01, "kind": "shallow donor"}], "formation_energy_with_fermi_level_at_valence_band_top_eV": {"+1": -1.03, "0": 0.21}, "formation_energy_with_fermi_level_in_mid_gap_eV": -0.41, "growth_for_these_energies": {"favours_the_defect": "most", "chemical_potentials_from_elements_at_0_K_eV": {"Se": -0.93, "P": -0.32}, "in_equilibrium_with": ["the phases into which the crystal would decompose, in its place", "solid InP from the Materials Project", "solid InSe from the Materials Project"]}, "opposite_growth": {"chemical_potentials_from_elements_at_0_K_eV": {"Se": -1.41, "P": -0.24}, "in_equilibrium_with": ["the phases into which the crystal would decompose, in its place", "solid CdSe from the Materials Project", "solid CdP₂ from the Materials Project", "solid Cd₃P₂ from the Materials Project"], "adds_to_formation_energy_eV": 0.56}}, "structure": {"cell": {"a": 4.178, "c": 51.618}, "sites": [["Cd", "3a", 0, 0, 0], ["In", "3a", 0, 0, 0.1957], ["In", "3a", 0, 0, 0.3977], ["In", "3a", 0, 0, 0.5945], ["In", "3a", 0, 0, 0.7967], ["P", "3a", 0, 0, 0.0484], ["P", "3a", 0, 0, 0.2455], ["P", "3a", 0, 0, 0.4475], ["P", "3a", 0, 0, 0.8464], ["Se", "3a", 0, 0, 0.645]], "relaxed_in": "r²SCAN+rVV10", "starting_structure": "a calculated one, made by putting other elements into a structure from the Materials Project or the Crystallography Open Database and relaxing it with the learned potential PET-OMat"}, "ground_state": {"method": "r²SCAN+rVV10", "program": "our DFT code", "energy_above_hull_meV_per_atom": 11, "magnetic_order": "none"}, "notes_on_the_results": {"notes": ["Aligned by the mean electrostatic potential, HSE06's valence-band top lies 0.22 eV below r²SCAN+rVV10's, and its conduction-band bottom 0.13 eV above r²SCAN+rVV10's, whose gap is 0.89 eV with the supercell's settings. Unless it is said below, a deep level stays put while those edges move, so its depth changes by that edge's shift.", "The level (+1/0) is shallow: no deeper state of its electron was found by a search that began in PBEsol, and a hydrogen-like model with a calculated band mass of 0.098 free-electron masses binds it by under 0.01 eV.", "At a charge of +1, it has 1 Cd at 2.66 Å and 3 In at 2.71 Å, where P had 1 Cd at 2.50 Å and 3 In at 2.55 Å.", "These energies put the crystal 11 meV per atom above its competing phases of other formulas, which is within the functional's error, so it is taken as level with them, which narrows the chemical potentials' range or fixes them.", "At a charge of −1 the extra electrons spread widely from each of the search's usual starting structures that settled in PBEsol, whose conduction band lies too low. So four distorted starting structures were relaxed again at a k-point where that band lies 0.33 eV higher. None gave a settled structure with those electrons localised in the gap. A DX centre isn't ruled out.", "With the Fermi level less than 1.03 eV above the valence-band top its energy is below zero, so it would form until it had pushed the Fermi level back.", "The remaining notes are on the crystal's structure and ground state.", "At its size, the gap in r²SCAN+rVV10 is typically 20 to 40% too narrow, by our tests, and can be under half the real one."], "on_the_method": {"known_error": "This sort of defect wasn't checked systematically, but donors' levels deeper than 0.1 eV were 0.4 eV from measured ones on average, and anion vacancies' 0.6 eV; formation energies were 0.5 eV off for Schottky and Frenkel pairs, nearly all in halides, and a like calculation of neutral oxygen vacancies was 0.8 eV off."}}, "run_times": {"this_property": ["Our DFT code, r²SCAN single point, 2 runs (10 atoms): 10 s (49 k-points) and 15 s (196 k-points) on 4 vCPUs.", "Our DFT code, r²SCAN single point with band energies, 2 runs (10 atoms, 121 k-points): 14 s (bands at 3 k-points) and 24 s (bands at 72 k-points) on 4 vCPUs (AMD EPYC).", "Our DFT code, HSE06 single point with band energies (10 atoms, 100 k-points, bands at 1 k-point): 2.1 min on 16 vCPUs (AMD EPYC).", "Our DFT code, r²SCAN single point with band energies (10 atoms, 100 k-points, bands at 4 k-points): 13 s on 4 vCPUs (AMD EPYC).", "Our DFT code, r²SCAN DFPT Γ-point phonons, permittivity and Born charges with their ground state (10 atoms, 121 k-points, 484-point k-mesh for the density and further k-points of its own for the field's response): 2.1 min on 16 vCPUs (AMD EPYC).", "pydefect, finite-size charge corrections, 11 runs: 2 to 3 s each on 4 vCPUs (AMD EPYC), summing to 29 s.", "Its runs, timed or not, include those on the perfect crystal, and any on an element, but not those behind its hull of competing phases."]}}